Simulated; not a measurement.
{"formula": "BaSr2Zn", "space_group": "P4mm", "property": "relaxed structure and formation energy", "method": {"name": "r²SCAN", "program": "dft", "known_error": "On alloys and other crystals with few anions or none in our tests, it missed measured formation enthalpies by 0.05 eV per atom and volumes by 1.5% on average. Its competing phases and elements may have used any of our builds. Put on one zero, their energies agreed within 0.13 meV per atom in nine of ten, but about one magnetic run in fifty ended in another state."}, "notes": ["A learned potential took the relaxation's first steps, and DFT finished it. No distortion of lower symmetry was looked for, except any that an order of spins or orbitals brings, so the crystal may be unstable against one.", "The states at the Fermi level are averaged over about 0.1 eV.", "A label such as Sr1 counts that element's sites, in the structure's order."], "values": {"formation_energy_eV_per_atom": null, "cohesive_energy_eV_per_atom": 1.87, "band_gap_eV": 0.0, "states_at_fermi_level_per_eV_per_atom": 0.7, "unenhanced_sommerfeld_coefficient_mJ_per_K2_per_mol_of_atoms": 1.66, "density_g_per_cm3": 3.53, "volume_Å3_per_atom": 44.44, "magnetic_order": "ferrimagnetic", "kind_of_order_is_decided_in_this_method": false, "net_moment_μB_per_formula_unit": 0.05, "dimensions_of_bonding": 3, "is_polar": true, "nearest_neighbours_Å": {"Sr–Zn": 3.38, "Ba–Zn": 3.52, "Sr–Sr": 4.09}, "neighbours": {"Ba": "4 Zn at 3.52 Å, 5 Sr (1 at 3.76 and 4 at 4.59 Å) and 4 Ba at 4.09 Å", "Sr1": "4 Zn at 3.38 Å, 1 Ba at 3.76 Å and 8 Sr (4 at 4.09 and 4 at 4.39 Å)", "Sr2": "8 Sr (4 at 4.09 and 4 at 4.39 Å) and 4 Ba at 4.59 Å", "Zn": "4 Sr at 3.38 Å and 4 Ba at 3.52 Å"}, "energy_above_hull_meV_per_atom": null}, "structure": {"cell": {"a": 4.089, "c": 10.634}, "sites": [["Ba", "1a", 0, 0, 0], ["Sr", "1a", 0, 0, 0.354], ["Sr", "1b", 0.5, 0.5, 0.6651], ["Zn", "1b", 0.5, 0.5, 0.1895]], "relaxed_in": "r²SCAN", "before_relaxation": {"source": "a calculated one from the Alexandria database", "space_group": "P4mm", "cell": {"a": 4.099, "c": 10.507}, "sites": [["Ba", "1a", 0, 0, 0], ["Sr", "1a", 0, 0, 0.3661], ["Sr", "1b", 0.5, 0.5, 0.6717], ["Zn", "1b", 0.5, 0.5, 0.1942]]}}, "notes_on_the_results": {"notes": ["The energy above the hull has no value, since the competing phases weren't searched for spins that no one atom holds, which could lower them too. Nor were the elements, so the formation energy, which such spins could change by much of its size, has no value either.", "The magnetic order is undecided, since the lowest states are too close to rank with confidence. The spin density's absolute value adds up to 1.19 μB per formula unit, and the moments within atomic spheres, without their signs, to 0.04. Before it's relaxed, this state lies 8.9 meV per atom below the one without spin. DFT often gives a metal weak moments that the real one lacks, so this one's may not be real."]}, "run_times": {"relaxation_and_ground_state": ["The learned potential PET-MAD, first guess at the structure, which DFT may not use (4 atoms): 15 s on 4 vCPUs (AMD EPYC).", "r²SCAN single point, 3 runs (4 atoms): from 7 s (196 k-points, light settings) to 16 s (196 k-points, spin-polarised, light settings) on 4 vCPUs (AMD EPYC), summing to 39 s.", "r²SCAN relaxation (4 atoms, 256 k-points, 5 steps): 18 s on 4 vCPUs (AMD EPYC).", "r²SCAN relaxation (4 atoms, 1,280 k-points, 5 steps): 17 s on 16 vCPUs (AMD EPYC).", "r²SCAN single point, 25 runs: from 15 s (8 atoms, 64 k-points, spin-polarised, light settings) to 5.5 min (8 atoms, 576 k-points, spin-polarised) on 4 vCPUs (Intel Xeon), summing to 26 min.", "r²SCAN relaxation (4 atoms, 1,152 k-points, spin-polarised, 4 steps): 2.9 min on 4 vCPUs (Intel Xeon).", "r²SCAN single point with band energies (4 atoms, 1,152 k-points, bands at 126 k-points, spin-polarised): 6.8 min on 4 vCPUs (Intel Xeon).", "Together these used 2.5 vCPU-hours."]}}